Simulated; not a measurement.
{"formula": "Sr3Sc4O9", "space_group": "R3", "property": "point defect", "of": {"defect": "O vacancy", "site": ["O", "9b", 0.0127, 0.5733, 0.0294]}, "method": {"name": "HSE06 supercell at one k-point, with the atoms held where r²SCAN left them after a search in PBEsol, and corrected for its size", "program": "VASP 6.6.1, with our DFT code for the band gap and the permittivities, and pydefect 0.10.1 for the correction", "known_error": "Seven anion vacancies' levels were 0.5 eV from measured ones on average."}, "notes": ["Charges from +2 to −2 were calculated, in a supercell of 64 atoms whose images lie 10.2 Å apart. There, at one mean-value k-point, away from Γ, VASP relaxed twelve defect structures with PBEsol, and then, with r²SCAN, the best at each charge that the defect held. A relaxation stops, often at its first step in the second functional, once it is predicted to gain under 4 meV more in the first or 8 meV in the second, and that gain is counted. One that runs out of steps may have up to 50 meV left. The size correction (after Kumagai and Oba) uses a static permittivity of 18 to 59 by axis. Of two sites it is on the one that is lowest at a charge of +2, by 0.60 eV in PBEsol. Its other charges were started only there, and on another site its levels may differ.", "The remaining notes are on the crystal's structure and ground state.", "The gap in r²SCAN is typically 20 to 30% too narrow, by our tests."], "caution": "Some of these results are doubtful; see the notes after them.", "structure": {"cell": {"a": 5.671, "c": 23.6}, "sites": [["Sr", "3a", 0, 0, 0], ["Sr", "3a", 0, 0, 0.1686], ["Sr", "3a", 0, 0, 0.5774], ["Sc", "3a", 0, 0, 0.3029], ["Sc", "3a", 0, 0, 0.4276], ["Sc", "3a", 0, 0, 0.7415], ["Sc", "3a", 0, 0, 0.8669], ["O", "9b", 0.0127, 0.5733, 0.0294], ["O", "9b", 0.1068, 0.3347, 0.9182], ["O", "9b", 0.1151, 0.7735, 0.4763]], "relaxed_in": "r²SCAN", "starting_structure": "a calculated one from the Alexandria database"}, "values": {"host_band_gap_eV": 5.07, "stable_charges": [2, 1, 0, -1], "transition_levels": [{"charges": "+2/+1", "above_valence_band_eV": 3.69, "below_conduction_band_eV": 1.38}, {"charges": "+1/0", "above_valence_band_eV": 4.09, "below_conduction_band_eV": 0.98}, {"charges": "0/-1", "above_valence_band_eV": 4.69, "below_conduction_band_eV": 0.38}]}, "ground_state": {"method": "r²SCAN", "program": "our DFT code", "energy_above_hull_meV_per_atom": 39, "magnetic_order": "none"}, "notes_on_the_results": {"notes": ["The perfect crystal gains by a distortion that a defect or a carrier set off in another calculation, so it is probably unstable at 0 K, and these numbers are for the undistorted form.", "VASP then ran HSE06 on four of the defect's structures and on the perfect cell, with the atoms held. Those are the states that were stable in r²SCAN or might become so, and the hybrid hasn't tested any other charge. The valence-band top is the perfect cell's highest level, moved by r²SCAN's step from its k-point to the true top, and the gap of 5.1 eV is HSE06's by our DFT code.", "As the Fermi level rises through the gap, the defect's charge goes from +2 to +1, then 0, then −1. (+2/+1) lies 3.69 eV above the valence-band top and 1.38 eV below the conduction-band bottom. (+1/0) lies 4.09 eV above the valence-band top and 0.98 eV below the conduction-band bottom. (0/−1) lies 4.69 eV above the valence-band top and 0.38 eV below the conduction-band bottom.", "Counting from the valence-band top, the study from r²SCAN's energies, in the same gap, has (+2/+1) at 3.60 eV; (+1/0) at 4.05 eV; (0/−1) at 4.59 eV.", "At a charge of +2, its 3 nearest Sc (at first 2.05 to 2.23 Å away) move about 0.2 Å outwards. At a charge of +1, with one unpaired electron and 41% of the atoms' spin on one Sc, its 3 nearest Sc (at first 2.05 to 2.23 Å away) move about 0.1 Å outwards. At a charge of 0, its 3 nearest Sc (at first 2.05 to 2.23 Å away) move about 0.05 Å outwards. At a charge of −1, with one unpaired electron and 37% of the atoms' spin on two Sr, its 3 nearest Sc (at first 2.05 to 2.23 Å away) move about 0.05 Å outwards.", "It didn't settle on every site, so a lower one may have been missed.", "HSE06 often makes so wide a gap too narrow, by a few tenths of an eV or, in the widest, by over 2 eV, so levels may lie further from one edge or both than is given, and one just inside the true gap may be missed."]}, "run_times": {"this_property": ["Our DFT code, r²SCAN single point (16 atoms, 49 k-points): 8 s on 4 vCPUs (Intel Xeon 6975P-C).", "Our DFT code, HSE06 single point with band energies (16 atoms, 25 k-points, bands at 4 k-points): 57 s on 16 vCPUs (AMD EPYC).", "Our DFT code, r²SCAN single point with band energies (16 atoms, 81 k-points, bands at 4 k-points): 14 s on 4 vCPUs (Intel Xeon 6975P-C).", "Our DFT code, r²SCAN DFPT Γ-point phonons, permittivity and Born charges with their ground state (16 atoms, 49 k-points, further k-points of its own for the field's response): 30 s on 16 vCPUs (AMD EPYC).", "pydefect, finite-size charge corrections, 16 runs: 2 to 3 s each on 4 vCPUs (AMD EPYC), summing to 39 s.", "Its runs, timed or not, include those on the perfect crystal, and the semilocal search for the defect's structures."]}}